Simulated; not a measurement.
{"formula": "SrZrO3", "space_group": "Cmcm", "property": "band gap", "method": {"name": "HSE06, without phonons or spin–orbit coupling, but for the values that name the coupling", "program": "dft"}, "notes": ["HSE06's band edges were sought on its k-mesh, at points where the ground state's bands lie at or near their edges, and where its own levels pointed to a narrower gap. So a place that symmetry doesn't fix is usually taken from those bands, and is only rough.", "Coordinates of k are in the reciprocal axes of the conventional cell.", "The remaining notes are on the crystal's structure and ground state.", "A real form can lie above another if it is made at high pressure or temperature. DFT can also misrank two forms, as r²SCAN puts rutile above anatase, and hcp Co above bcc."], "structure": {"cell": {"a": 8.176, "b": 8.267, "c": 8.24}, "sites": [["Sr", "4c", 0, 0.0062, 0.25], ["Sr", "4c", 0, 0.5115, 0.25], ["Zr", "8d", 0.25, 0.25, 0], ["O", "8e", 0.2091, 0, 0], ["O", "8f", 0, 0.2879, 0.0446], ["O", "8g", 0.2033, 0.7453, 0.25]], "relaxed_in": "r²SCAN", "starting_structure": "a calculated one from the Materials Project"}, "values": {"band_gap_eV": 5.09, "gap_type": "indirect, but nearly direct", "valence_top_at": "near k = (0.33, 0, 0)", "conduction_bottom_at": "Γ", "least_direct_gap_eV": 5.1, "least_direct_gap_at": "Γ", "band_gap_with_spin_orbit_eV": 5.08}, "ground_state": {"method": "r²SCAN", "program": "dft", "energy_above_hull_meV_per_atom": 7, "band_gap_eV": 4.1, "magnetic_order": "none"}, "notes_on_the_results": {"notes": ["At their nearest, the two edges' k-points lie 0.26 Å⁻¹ apart.", "The gap with spin–orbit coupling is HSE06's, less the 0.01 eV that the coupling takes from the gap in r²SCAN on this structure.", "The remaining notes are on the crystal's structure and ground state.", "The crystal lies 7 meV per atom above another structure of this formula, a measured one (COD 1528398) in space group Pnma."], "on_the_method": {"known_error": "In our tests on crystals other than halides to which it gave 4 to 6 eV, HSE06 missed 14 measured band gaps by 0.4 eV on average, nearly always too narrow, and 28 edges of absorption by as much, either way."}}, "run_times": {"this_property": ["HSE06 single point with band energies (20 atoms, 32 k-points, bands at 1 k-point): 49 s on 16 vCPUs (Intel Xeon).", "r²SCAN+SOC single point with band energies (20 atoms, 32 k-points, with a search for the band edges): 11 min on 16 vCPUs (AMD EPYC).", "Together these used 3.1 vCPU-hours.", "Of these, the runs added for a study of the band edges with spin–orbit coupling used 2.8 vCPU-hours."]}}